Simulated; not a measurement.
{"formula": "RbLuZnO3", "space_group": "Cmcm", "property": "electric field gradients and quadrupole couplings", "method": {"name": "r²SCAN", "program": "dft", "known_error": "In our tests on 74 crystals, 83 quadrupole couplings of various elements lay typically 10% from the measured ones, and within 25% four times in five, though small ones can be far off."}, "notes": ["The gradients are for atoms at rest. Vzz is the tensor's principal value of largest size. A coupling is the size of eQVzz/h, for the isotope's tabulated quadrupole moment Q (Stone, IAEA, INDC(NDS)-0833, 2021). A site's number counts its element's sites in the structure's order.", "Spin–orbit coupling is left out, which can move the gradients at and beside Lu. In our tests it moved some heavy elements' by next to nothing, and Bi's in Bi₂Se₃ by over half.", "The remaining notes are on the crystal's structure and ground state.", "The gap in r²SCAN is typically 20 to 30% too narrow, by our tests."], "caution": "Some of these results are doubtful; see the notes after them.", "structure": {"cell": {"a": 3.461, "b": 12.807, "c": 8.915}, "sites": [["Rb", "4c", 0, 0.2804, 0.25], ["Lu", "4a", 0, 0, 0], ["Zn", "4c", 0, 0.5573, 0.25], ["O", "4c", 0, 0.9681, 0.25], ["O", "8f", 0, 0.3929, 0.5502]], "relaxed_in": "r²SCAN", "starting_structure": "a calculated one from the Open Quantum Materials Database"}, "values": {"sites": {"Rb": {"Vzz_1e21_V_per_m2": 6.72, "asymmetry": 0.2, "isotope": "87Rb", "quadrupole_coupling_size_MHz": 21.7, "highest_NQR_line_MHz": 10.9}, "Lu": {"Vzz_1e21_V_per_m2": 16.0, "asymmetry": 0.95, "isotope": "175Lu", "quadrupole_coupling_size_MHz": 1349, "highest_NQR_line_MHz": 261}, "Zn": {"Vzz_1e21_V_per_m2": -10.2, "asymmetry": 0.38, "Vzz_axis": "along c", "isotope": "67Zn", "quadrupole_coupling_size_MHz": 30.0, "highest_NQR_line_MHz": 8.75}, "O1": {"Vzz_1e21_V_per_m2": 3.71, "asymmetry": 0.68, "isotope": "17O", "quadrupole_coupling_size_MHz": 2.29, "highest_NQR_line_MHz": 0.639}, "O2": {"Vzz_1e21_V_per_m2": 5.91, "asymmetry": 0.15, "isotope": "17O", "quadrupole_coupling_size_MHz": 3.66, "highest_NQR_line_MHz": 1.09}}}, "ground_state": {"method": "r²SCAN", "program": "dft", "energy_above_hull_meV_per_atom": 63, "magnetic_order": "none"}, "notes_on_the_results": {"notes": ["Where the asymmetry is near 1, Vzz's sign and axis say little."]}, "run_times": {"this_property": ["r²SCAN single point with electric field gradients (12 atoms, 270 k-points): 41 s on 4 vCPUs (Intel Xeon)."]}}